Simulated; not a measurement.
{"formula": "AcZnPuO6", "space_group": "P312", "property": "magnetic ground state among collinear orders", "method": {"name": "r²SCAN", "program": "dft", "known_error": "On compounds of Ce, Yb and the actinides in our tests, it told rightly whether a magnet has a net moment or is an antiferromagnet in 29 of 41, and gave moments to 30 of 43 that have no magnetic order."}, "notes": ["The moments are spins alone, and a site's is that within a sphere whose radius is about 0.4 of its atom's shortest bond.", "The values with spin–orbit coupling rest on a further run, with no atom moved and the spins started along c. All the others leave it out. A small change in an actinide's spin doesn't show that the coupling matters little.", "A partly filled 5f shell has several states in r²SCAN, and a calculation can end in one that is up to 0.1 eV per atom above the lowest, with another gap and another ranking of the magnetic orders.", "The moments on plutonium are the spins alone, without the orbital moment, which opposes the spin and is usually as large or larger. The real moments on plutonium, and their order, may be quite different, or they may vanish.", "r²SCAN puts the filled 5f levels of plutonium too high and the empty ones too low, so the real gap may be much wider than r²SCAN's, as it was by 1.5 to 2 eV in our tests of three dioxides.", "With spin–orbit coupling a gap in r²SCAN is usually too narrow, so it needn't be nearer the real one than the gap without."], "caution": "Some of these results are doubtful; see the notes after them.", "values": {"magnetic_order": "ferromagnetic", "kind_of_order_is_decided_in_this_method": false, "net_moment_μB_per_formula_unit": 1.0, "magnetisation_T": 0.086, "site_moments_μB": {"Pu": 1.18, "O": -0.07}, "with_spin_orbit": {"sizes_of_spin_moments_μB": {"Pu": 1.09}, "net_spin_moment_μB_per_formula_unit": 0.97}, "without_it_on_the_same_k_points": {"sizes_of_spin_moments_μB": {"Pu": 1.18}, "net_spin_moment_μB_per_formula_unit": 1.0}, "list_of_orders": [{"order": "spins opposed in none of the Pu–Pu pairs at 5.36 Å and all at 5.46 Å", "energy_meV_per_magnetic_atom": -0.2}, {"order": "parallel spins", "energy_meV_per_magnetic_atom": 0}, {"order": "spins opposed in 2/3 of the Pu–Pu pairs at 5.36 Å and all at 5.46 Å", "energy_meV_per_magnetic_atom": 0.1}, {"order": "spins opposed in 2/3 of the Pu–Pu pairs at 5.36 Å and none at 5.46 Å", "energy_meV_per_magnetic_atom": 0.2}]}, "structure": {"cell": {"a": 5.36, "c": 5.459}, "sites": [["Zn", "1a", 0, 0, 0], ["Ac", "1d", "1/3", "2/3", 0.5], ["Pu", "1e", "2/3", "1/3", 0], ["O", "6l", 0.3485, 0.0387, 0.2091]], "relaxed_in": "r²SCAN", "starting_structure": "a calculated one from the Alexandria database"}, "ground_state": {"method": "r²SCAN", "program": "dft", "energy_above_hull_meV_per_atom": 49}, "notes_on_the_results": {"notes": ["By their coarse meshes of k-points, the list's energies can be several meV off.", "The lowest orders that were compared lie within 1 meV per magnetic atom of each other, so in this method the crystal would order only below about 10 K, if at all, unless other pairs of spins couple more strongly.", "The magnetic order is undecided, since the lowest states are too close to rank with confidence. One of them has opposed spins and no net moment, and the values are for another.", "No state is clearly lower than this one, of those found from five collinear starts. The list's distances and energies, per Pu, are from rougher runs with fewer k-points, on the structure relaxed from parallel spins. With the full k-points, and relaxed only where that promised a gain, the best other state lies 0.2 meV per Pu lower. That is so slight that parallel spins are shown by convention. The gap depends on the order: in r²SCAN and on the same k-points, another state, with opposed spins and no net moment, has a gap that is 0.05 eV wider. The list leaves out the state without moments, which lies at +687."]}}